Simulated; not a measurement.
{"material": "CoAl on AlGaN₂(0001)", "family": "contacts to nitride semiconductors", "design": {"semiconductor": "AlGaN2", "face": "(0001)", "contact": "CoAl"}, "name": "CoAl on AlGaN₂(0001)", "semiconductor": "AlGaN2", "semiconductor_face": "(0001)", "contact": "CoAl", "contact_structure": "CsCl type", "contact_space_group": "Pm-3m", "spin": "none, so any magnetic order is left out", "terminating_element": null, "segregated_element": null, "method": "Periodic cells of alternating semiconductor and contact, each with two interfaces and its own orientation of the contact, which takes the strain. The learned potential PET-MAD chose each cell's endings and arrangement. Our DFT code then relaxed all but the semiconductor's middle in r²SCAN (PAW, 480 eV). A barrier joins r²SCAN's Fermi level to the bulk's HSE06 band edges through the electrostatic potential in that middle, with spin–orbit coupling in the valence edge. It is the named face's, and the interface energy is the mean of that face's and the opposite one's. The interface energy is against the bulk semiconductor and the strained contact, whose strain energy is the learned potential's, at the chemical potentials given, which are in the middle of any range that is left free, and against the pure element for any added atoms. That with no reservoir has each cell at the potentials that favour it least, of those that the two crystals allow with the difference between the two mixed elements held as given. A relaxation has settled once its forces are under 0.12 eV/Å and the next step promises under 0.03 eV, or once they are under 0.35 eV/Å and two steps have gained under 0.03 eV.", "check_against_measurements": {"summary": "This method failed its comparison with measurements on such contacts. Against published electron barriers of 13 contacts on GaN and AlN, it was 1.16 eV off (root mean square), though studies of n-type and p-type layers differ by more than that among themselves. Within one study, the difference between two contacts was 1.00 eV off, which is worse than the 0.42 eV of predicting none. AlGaN₂, BN, most compounds and interface energies are unchecked. That comparison came before the search was made to favour stoichiometric faces, and a rerun of most of its cases was still worse than predicting none. The calculated gaps of GaN and AlN are 3.15 and 5.61 eV, against a measured 3.43 (Liu et al., MRS Proceedings) and 6.02 (Physical Review B 82, 075208, 2010). So these values are this method's, and aren't known to be a real contact's.", "properties": {}}, "notes": ["across this face the ordered alloy is a stack of pure planes, and each face is tried with only three of its four endings, so which parent compound's layer the contact meets, and a surplus of up to a plane, needn't be a preference", "on this polar face the barrier is rough, as the potential's slope in the semiconductor's middle is followed in a straight line to the face", "every interface is clean and at 0 K; the search lets the outer 3 to 4 Å of each crystal mix, which for a reactive metal can take up most or all of the contact, as that may be only 11 Å thick", "the search is short and can miss the lowest arrangement, and the barriers have no image lowering or band bending", "the k-mesh is shifted to leave out the zone's centre, so states at a band's very edge aren't sampled; a negative barrier means that the Fermi level lies in the band, and its size is rough", "VASP supplied the band edges' small steps from the k-mesh to the true extrema, and the spin–orbit shift", "the two mixed elements' chemical potentials differ as the energies of formation of AlN and GaN do, or as nearly as the contact allows", "in choosing the cells, any more or less N than a stoichiometric face has was priced at whichever end of the semiconductor's range of chemical potentials favours it least", "AlGaN₂ is an ordered crystal, which stands for the alloy with equal parts", "the search could add or remove outer atoms, so the element that meets the contact needn't be the one that usually ends this face"], "electron_barrier_eV": 1.59, "hole_barrier_eV": 2.59, "hse06_band_gap_eV": 4.18, "interface_energy_J_per_m2": 2.27, "interface_energy_with_no_reservoir_J_per_m2": 2.27, "values_are": "means over the cells", "cells_without_a_result": 0, "barrier_standard_error_eV": 0.43, "barrier_standard_error_is": "from these cells' scatter", "chemical_potentials_against_the_elements_eV": {"Al": -1.08, "Ga": 0.0, "N": -1.73, "Co": 0.0}, "cells": [{"contact_face": "(100)", "contact_strains_percent": [-2.5, -3.5], "area_angstrom2": 60.0, "formula": "Al68Co32Ga27N64", "electron_barrier_eV": 0.68, "hole_barrier_eV": 3.51, "interface_energy_J_per_m2": 2.24, "rough_electron_barrier_at_the_opposite_face_eV": 1.32, "k_mesh": [6, 2, 1], "largest_force_eV_per_angstrom": 0.109, "relaxation_settled": true, "thickest_mixed_layer_angstrom": 0.0, "contact_atoms": 72, "contact_atoms_over_3.6_angstrom_from_the_semiconductors": 48, "structure_from_the_learned_potential": {"lattice_angstrom": [[0.0, 5.448, 0.0], [-11.009, -2.724, 0.0], [1.186, -1.235, 34.517]], "species": ["Al", "Al", "Al", "Al", "Al", "Al", "Al", "Al", "Co", "Co", "Co", "Co", "Co", "Co", "Co", "Co", "Al", "Al", "Al", "Al", "Al", "Al", "Al", "N", "N", "N", "N", "N", "N", "N", "Al", "Ga", "Ga", "Ga", "Ga", "Ga", "Ga", "N", "N", "N", "N", "N", "N", "N", "Al", "Al", "Al", "Al", "Al", "Al", "Al", "N", "N", "N", "N", "N", "N", "N", "Ga", "Ga", "Ga", "Ga", "Ga", "Ga", "Ga", "N", "N", "N", "N", "N", "N", "N", "Al", "Al", "Al", "Al", "Al", "Al", "Al", "N", "N", "N", "N", "N", "N", "N", "Ga", "Ga", "Ga", "Ga", "Ga", "Ga", "Ga", "N", "N", "N", "N", "N", "N", "N", "Al", "Al", "Al", "Al", "Al", "Al", "Al", "N", "N", "N", "N", "N", "N", "N", "Ga", "Ga", "Ga", "Ga", "Ga", "Ga", "Ga", "Al", "Al", "Al", "N", "N", "N", "N", "N", "N", "N", "Al", "Al", "Al", "Al", "Al", "N", "N", "Al", "Al", "N", "N", "N", "N", "N", "N", "Al", "Al", "Al", "Al", "Al", "Co", "Co", "Co", "Co", "Co", "Co", "Co", "Co", "Al", "Al", "Al", "Al", "Al", "Al", "Al", "Al", "Co", "Co", "Co", "Co", "Co", "Co", "Co", "Co", "Al", "Al", "Al", "Al", "Al", "Al", "Al", "Al", "Co", "Co", "Co", "Co", "Co", "Co", "Co", "Co"], "cartesian_positions_angstrom": [[0.0, 0.028, -15.41], [-8.243, 2.752, -15.37], [-2.768, 0.029, -15.371], [-2.759, 2.752, -15.33], [-8.252, 0.027, -15.328], [-5.507, 2.752, -15.317], [-5.506, 0.028, -15.317], [-0.0, 2.751, -15.299], [-9.626, 1.442, -13.964], [-1.384, 4.167, -13.964], [-1.385, 1.334, -13.964], [-9.627, -1.389, -13.962], [-6.892, 1.399, -13.86], [-6.892, -1.345, -13.86], [-4.119, 1.379, -13.861], [-4.119, 4.124, -13.862], [-0.002, 0.013, -12.454], [-2.835, 0.029, -12.418], [-8.179, 2.753, -12.418], [-5.268, 2.758, -12.38], [-5.744, 0.034, -12.379], [-2.16, 2.757, -12.356], [-8.851, 0.034, -12.355], [-0.001, 0.046, -10.54], [-1.608, 2.711, -10.524], [-9.401, -0.013, -10.524], [-3.112, -0.007, -10.521], [-7.9, 2.717, -10.521], [-4.79, 2.718, -10.514], [-6.22, -0.006, -10.513], [0.0, 1.837, -9.937], [-1.548, 4.538, -9.842], [-9.463, 1.814, -9.842], [-3.192, 1.8, -9.829], [-7.818, -0.924, -9.829], [-6.336, 1.795, -9.813], [-4.675, -0.93, -9.813], [0.001, 1.826, -8.009], [-1.565, 4.543, -7.901], [-9.443, 1.819, -7.901], [-3.157, 1.812, -7.892], [-7.851, -0.912, -7.892], [-6.302, 1.81, -7.876], [-4.706, -0.914, -7.876], [-9.447, -0.004, -7.337], [-1.562, 2.72, -7.337], [0.0, 0.022, -7.334], [-3.136, -0.003, -7.298], [-7.872, 2.721, -7.298], [-6.286, -0.006, -7.293], [-4.723, 2.718, -7.293], [-9.442, -0.002, -5.448], [-6.291, -0.002, -5.418], [-7.868, 2.724, -5.422], [-3.143, -0.0, -5.422], [-4.72, 2.722, -5.418], [-0.001, 0.01, -5.446], [-1.568, 2.722, -5.448], [-11.01, -0.906, -4.756], [-7.87, -0.906, -4.754], [-9.443, 1.815, -4.76], [-4.717, -0.908, -4.748], [-6.294, 1.816, -4.748], [-1.567, 4.539, -4.76], [-3.14, 1.818, -4.754], [-11.009, -0.908, -2.798], [-7.864, -0.908, -2.798], [-9.436, 1.816, -2.798], [-4.718, -0.908, -2.798], [-6.291, 1.816, -2.798], [-1.573, 4.54, -2.798], [-3.145, 1.816, -2.798], [-9.436, 0.0, -2.226], [-6.291, 0.0, -2.226], [-7.864, 2.724, -2.226], [-3.145, 0.0, -2.226], [-4.718, 2.724, -2.226], [0.0, 0.0, -2.226], [-1.573, 2.724, -2.226], [-9.436, 0.0, -0.334], [-6.291, 0.0, -0.334], [-7.864, 2.724, -0.334], [-3.145, 0.0, -0.334], [-4.718, 2.724, -0.334], [0.0, 0.0, -0.334], [-1.573, 2.724, -0.334], [-11.009, -0.908, 0.334], [-7.864, -0.908, 0.334], [-9.436, 1.816, 0.334], [-4.718, -0.908, 0.334], [-6.291, 1.816, 0.334], [-1.573, 4.54, 0.334], [-3.145, 1.816, 0.334], [-11.009, -0.908, 2.3], [-7.864, -0.908, 2.3], [-9.436, 1.816, 2.3], [-4.718, -0.908, 2.3], [-6.291, 1.816, 2.3], [-1.573, 4.54, 2.3], [-3.145, 1.816, 2.3], [-9.436, 0.0, 2.872], [-6.291, 0.0, 2.872], [-7.864, 2.724, 2.872], [-3.145, 0.0, 2.872], [-4.718, 2.724, 2.872], [0.0, 0.0, 2.872], [-1.573, 2.724, 2.872], [-9.428, -0.001, 4.782], [-6.277, -0.001, 4.775], [-7.88, 2.723, 4.775], [-3.138, 0.003, 4.78], [-4.728, 2.724, 4.781], [-0.01, 0.004, 4.78], [-1.574, 2.726, 4.787], [-11.003, -0.903, 5.423], [-7.846, -0.908, 5.404], [-9.455, 1.816, 5.411], [-4.702, -0.908, 5.411], [-6.31, 1.816, 5.403], [-1.573, 4.539, 5.422], [-3.153, 1.821, 5.423], [-1.574, 2.76, 7.988], [-9.344, 0.032, 7.951], [-4.814, 2.756, 7.952], [-3.18, 1.844, 7.411], [-10.976, -0.881, 7.41], [-6.361, 1.825, 7.389], [-7.794, -0.898, 7.388], [-1.574, 4.554, 7.439], [-4.671, -0.897, 7.413], [-9.483, 1.827, 7.413], [-0.028, 0.042, 7.959], [-3.119, 0.043, 7.958], [-6.214, 0.033, 7.936], [-7.941, 2.758, 7.938], [-9.831, 1.515, 10.381], [-2.972, 0.159, 9.892], [-0.164, 0.159, 9.892], [-4.313, 4.239, 10.38], [-1.568, 4.253, 10.408], [-8.364, 2.858, 9.855], [-5.781, 0.134, 9.856], [-0.244, 2.891, 9.94], [-2.893, 2.891, 9.939], [-5.588, 2.861, 9.855], [-8.557, 0.137, 9.857], [-1.568, 1.523, 10.467], [-4.284, 1.521, 10.423], [-9.86, -1.202, 10.424], [-7.093, -1.213, 10.379], [-7.052, 1.51, 10.379], [-0.185, 0.149, 12.01], [-2.949, 0.149, 12.009], [-0.203, 2.893, 12.039], [-2.931, 2.893, 12.038], [-8.433, 2.872, 11.981], [-5.71, 0.148, 11.98], [-5.672, 2.88, 11.987], [-8.47, 0.156, 11.989], [-1.568, 1.518, 13.407], [-9.821, -1.207, 13.393], [-4.322, 1.517, 13.392], [-1.568, 4.246, 13.417], [-7.073, -1.208, 13.379], [-7.068, 1.516, 13.379], [-9.818, 1.519, 13.4], [-4.326, 4.243, 13.399], [-8.441, 2.88, 14.81], [-0.188, 0.158, 14.821], [-2.949, 0.157, 14.822], [-5.698, 0.156, 14.811], [-8.441, 0.155, 14.812], [-0.188, 2.88, 14.827], [-2.949, 2.88, 14.828], [-5.698, 2.879, 14.813], [-7.069, 1.518, 16.268], [-9.82, 1.518, 16.265], [-1.57, 4.242, 16.274], [-4.321, 4.242, 16.271], [-7.065, -1.206, 16.264], [-9.82, -1.206, 16.264], [-1.573, 1.519, 16.27], [-4.325, 1.518, 16.271], [-8.442, 2.888, 17.682], [-0.193, 0.165, 17.683], [-2.952, 0.159, 17.701], [-5.689, 0.152, 17.7], [-8.441, 0.146, 17.684], [-0.193, 2.87, 17.685], [-2.952, 2.876, 17.702], [-5.689, 2.883, 17.7]]}, "structure_relaxed_in_r2scan": {"lattice_angstrom": [[0.0, 5.448, 0.0], [-11.009, -2.724, 0.0], [1.187, -1.233, 34.501]], "species": ["Al", "Al", "Al", "Al", "Al", "Al", "Al", "Al", "Co", "Co", "Co", "Co", "Co", "Co", "Co", "Co", "Al", "Al", "Al", "Al", "Al", "Al", "Al", "N", "N", "N", "N", "N", "N", "N", "Al", "Ga", "Ga", "Ga", "Ga", "Ga", "Ga", "N", "N", "N", "N", "N", "N", "N", "Al", "Al", "Al", "Al", "Al", "Al", "Al", "N", "N", "N", "N", "N", "N", "N", "Ga", "Ga", "Ga", "Ga", "Ga", "Ga", "Ga", "N", "N", "N", "N", "N", "N", "N", "Al", "Al", "Al", "Al", "Al", "Al", "Al", "N", "N", "N", "N", "N", "N", "N", "Ga", "Ga", "Ga", "Ga", "Ga", "Ga", "Ga", "N", "N", "N", "N", "N", "N", "N", "Al", "Al", "Al", "Al", "Al", "Al", "Al", "N", "N", "N", "N", "N", "N", "N", "Ga", "Ga", "Ga", "Ga", "Ga", "Ga", "Ga", "Al", "Al", "Al", "N", "N", "N", "N", "N", "N", "N", "Al", "Al", "Al", "Al", "Al", "N", "N", "Al", "Al", "N", "N", "N", "N", "N", "N", "Al", "Al", "Al", "Al", "Al", "Co", "Co", "Co", "Co", "Co", "Co", "Co", "Co", "Al", "Al", "Al", "Al", "Al", "Al", "Al", "Al", "Co", "Co", "Co", "Co", "Co", "Co", "Co", "Co", "Al", "Al", "Al", "Al", "Al", "Al", "Al", "Al", "Co", "Co", "Co", "Co", "Co", "Co", "Co", "Co"], "cartesian_positions_angstrom": [[-0.0, 0.031, -15.378], [-8.246, 2.757, -15.331], [-2.765, 0.033, -15.334], [-2.747, 2.756, -15.288], [-8.265, 0.032, -15.285], [-5.503, 2.757, -15.279], [-5.51, 0.033, -15.279], [-0.0, 2.756, -15.273], [-9.634, 1.453, -13.928], [-1.376, 4.177, -13.931], [-1.372, 1.332, -13.928], [-9.64, -1.391, -13.926], [-6.892, 1.406, -13.833], [-6.897, -1.339, -13.832], [-4.115, 1.384, -13.834], [-4.12, 4.13, -13.838], [-0.002, 0.007, -12.438], [-2.841, 0.028, -12.407], [-8.17, 2.754, -12.406], [-5.255, 2.76, -12.371], [-5.753, 0.035, -12.371], [-2.14, 2.76, -12.348], [-8.866, 0.036, -12.348], [-0.0, 0.044, -10.516], [-1.608, 2.711, -10.502], [-9.401, -0.013, -10.502], [-3.109, -0.007, -10.497], [-7.9, 2.717, -10.497], [-4.79, 2.718, -10.49], [-6.219, -0.006, -10.49], [0.0, 1.837, -9.943], [-1.546, 4.539, -9.839], [-9.463, 1.815, -9.838], [-3.192, 1.8, -9.829], [-7.817, -0.924, -9.828], [-6.336, 1.795, -9.812], [-4.673, -0.929, -9.812], [-0.0, 1.827, -7.993], [-1.566, 4.543, -7.882], [-9.443, 1.819, -7.882], [-3.159, 1.813, -7.876], [-7.85, -0.911, -7.876], [-6.303, 1.81, -7.86], [-4.706, -0.914, -7.86], [-9.446, -0.004, -7.341], [-1.563, 2.72, -7.341], [-0.0, 0.022, -7.337], [-3.138, -0.003, -7.3], [-7.871, 2.721, -7.3], [-6.285, -0.005, -7.295], [-4.724, 2.719, -7.296], [-9.442, -0.002, -5.438], [-6.29, -0.003, -5.408], [-7.867, 2.723, -5.412], [-3.142, -0.001, -5.412], [-4.719, 2.721, -5.408], [-0.0, 0.01, -5.436], [-1.567, 2.722, -5.438], [-11.009, -0.906, -4.761], [-7.87, -0.907, -4.76], [-9.443, 1.814, -4.767], [-4.716, -0.909, -4.754], [-6.293, 1.815, -4.754], [-1.566, 4.538, -4.767], [-3.139, 1.817, -4.76], [-11.009, -0.908, -2.798], [-7.864, -0.908, -2.798], [-9.436, 1.816, -2.798], [-4.718, -0.908, -2.798], [-6.291, 1.816, -2.798], [-1.573, 4.54, -2.798], [-3.145, 1.816, -2.798], [-9.436, 0.0, -2.226], [-6.291, 0.0, -2.226], [-7.864, 2.724, -2.226], [-3.145, 0.0, -2.226], [-4.718, 2.724, -2.226], [0.0, 0.0, -2.226], [-1.573, 2.724, -2.226], [-9.436, 0.0, -0.334], [-6.291, 0.0, -0.334], [-7.864, 2.724, -0.334], [-3.145, 0.0, -0.334], [-4.718, 2.724, -0.334], [0.0, 0.0, -0.334], [-1.573, 2.724, -0.334], [-11.009, -0.908, 0.334], [-7.864, -0.908, 0.334], [-9.436, 1.816, 0.334], [-4.718, -0.908, 0.334], [-6.291, 1.816, 0.334], [-1.573, 4.54, 0.334], [-3.145, 1.816, 0.334], [-11.009, -0.908, 2.3], [-7.864, -0.908, 2.3], [-9.436, 1.816, 2.3], [-4.718, -0.908, 2.3], [-6.291, 1.816, 2.3], [-1.573, 4.54, 2.3], [-3.145, 1.816, 2.3], [-9.436, 0.0, 2.872], [-6.291, 0.0, 2.872], [-7.864, 2.724, 2.872], [-3.145, 0.0, 2.872], [-4.718, 2.724, 2.872], [0.0, 0.0, 2.872], [-1.573, 2.724, 2.872], [-9.431, -0.003, 4.771], [-6.275, -0.004, 4.762], [-7.88, 2.721, 4.762], [-3.134, 0.004, 4.773], [-4.724, 2.721, 4.77], [-0.011, 0.004, 4.774], [-1.573, 2.723, 4.777], [-11.006, -0.901, 5.444], [-7.847, -0.91, 5.408], [-9.454, 1.812, 5.418], [-4.7, -0.912, 5.416], [-6.308, 1.814, 5.407], [-1.572, 4.532, 5.439], [-3.149, 1.822, 5.442], [-1.577, 2.773, 8.075], [-9.341, 0.035, 7.979], [-4.815, 2.758, 7.975], [-3.177, 1.848, 7.406], [-10.981, -0.876, 7.409], [-6.357, 1.824, 7.364], [-7.798, -0.899, 7.365], [-1.572, 4.556, 7.427], [-4.673, -0.897, 7.389], [-9.48, 1.828, 7.391], [-0.024, 0.046, 7.96], [-3.12, 0.046, 7.958], [-6.217, 0.033, 7.941], [-7.936, 2.758, 7.941], [-9.831, 1.523, 10.404], [-2.99, 0.168, 9.864], [-0.147, 0.169, 9.866], [-4.31, 4.246, 10.402], [-1.566, 4.271, 10.444], [-8.318, 2.85, 9.825], [-5.826, 0.125, 9.823], [-0.266, 2.904, 9.932], [-2.86, 2.903, 9.925], [-5.534, 2.854, 9.822], [-8.606, 0.13, 9.825], [-1.565, 1.521, 10.51], [-4.263, 1.532, 10.457], [-9.878, -1.192, 10.46], [-7.109, -1.203, 10.408], [-7.034, 1.521, 10.407], [-0.188, 0.154, 11.997], [-2.944, 0.154, 11.996], [-0.201, 2.899, 12.025], [-2.931, 2.899, 12.022], [-8.443, 2.879, 11.955], [-5.699, 0.154, 11.954], [-5.678, 2.888, 11.959], [-8.463, 0.164, 11.962], [-1.568, 1.523, 13.41], [-9.818, -1.201, 13.39], [-4.323, 1.523, 13.388], [-1.568, 4.253, 13.418], [-7.071, -1.202, 13.369], [-7.066, 1.522, 13.369], [-9.815, 1.525, 13.395], [-4.327, 4.249, 13.394], [-8.438, 2.886, 14.818], [-0.187, 0.163, 14.832], [-2.95, 0.163, 14.836], [-5.698, 0.162, 14.822], [-8.437, 0.161, 14.819], [-0.187, 2.886, 14.832], [-2.951, 2.886, 14.836], [-5.698, 2.885, 14.823], [-7.067, 1.523, 16.282], [-9.818, 1.523, 16.276], [-1.57, 4.248, 16.288], [-4.321, 4.248, 16.29], [-7.064, -1.2, 16.28], [-9.818, -1.2, 16.279], [-1.572, 1.524, 16.286], [-4.325, 1.524, 16.29], [-8.44, 2.892, 17.699], [-0.192, 0.168, 17.7], [-2.95, 0.165, 17.726], [-5.69, 0.158, 17.726], [-8.44, 0.154, 17.7], [-0.193, 2.878, 17.7], [-2.951, 2.883, 17.724], [-5.691, 2.889, 17.725]]}}, {"contact_face": "(110)", "contact_strains_percent": [-1.6, -3.5], "area_angstrom2": 42.8, "formula": "Al48Co25Ga25N45", "electron_barrier_eV": 2.7, "hole_barrier_eV": 1.48, "interface_energy_J_per_m2": 2.27, "rough_electron_barrier_at_the_opposite_face_eV": 0.98, "k_mesh": [6, 4, 1], "largest_force_eV_per_angstrom": 0.086, "relaxation_settled": true, "thickest_mixed_layer_angstrom": 0.0, "contact_atoms": 53, "contact_atoms_over_3.6_angstrom_from_the_semiconductors": 40, "structure_from_the_learned_potential": {"lattice_angstrom": [[0.0, 5.448, 0.0], [-7.864, -2.724, 0.0], [-2.326, -2.671, 37.419]], "species": ["Al", "Al", "Al", "Al", "Co", "Co", "Co", "Co", "Co", "Al", "Al", "Al", "Al", "N", "N", "N", "N", "N", "Ga", "Ga", "Ga", "Ga", "Ga", "N", "N", "N", "N", "N", "Al", "Al", "Al", "Al", "Al", "N", "N", "N", "N", "N", "Ga", "Ga", "Ga", "Ga", "Ga", "N", "N", "N", "N", "N", "Al", "Al", "Al", "Al", "Al", "N", "N", "N", "N", "N", "Ga", "Ga", "Ga", "Ga", "Ga", "N", "N", "N", "N", "N", "Al", "Al", "Al", "Al", "Al", "N", "N", "N", "N", "N", "Ga", "Ga", "Ga", "Ga", "Ga", "N", "N", "N", "N", "N", "Al", "Al", "Al", "Al", "Al", "N", "N", "N", "N", "N", "Ga", "Ga", "Ga", "Ga", "Ga", "Al", "Al", "Al", "Al", "Co", "Co", "Co", "Co", "Co", "Co", "Co", "Co", "Al", "Al", "Al", "Al", "Al", "Al", "Al", "Al", "Co", "Co", "Co", "Co", "Al", "Al", "Al", "Al", "Co", "Co", "Co", "Co", "Al", "Al", "Al", "Al", "Co", "Co", "Co", "Co"], "cartesian_positions_angstrom": [[-4.718, 3.143, -14.384], [-4.717, 0.379, -14.398], [-0.824, 0.344, -14.318], [-0.747, 3.068, -14.318], [-6.683, 1.707, -14.291], [-2.751, 1.707, -14.29], [-6.719, -1.041, -14.251], [-2.716, 4.407, -14.252], [-4.718, 2.039, -12.428], [-6.294, 0.254, -12.345], [-3.142, 0.254, -12.345], [-6.967, 2.968, -12.305], [-2.472, 2.968, -12.304], [-1.636, 2.758, -10.6], [-7.802, -2.689, -10.601], [-4.719, 2.689, -10.545], [-6.325, -0.006, -10.49], [-3.113, -0.007, -10.491], [-0.062, 1.836, -9.888], [-1.512, 4.559, -9.888], [-4.719, -0.943, -9.877], [-6.271, 1.815, -9.795], [-3.167, 1.814, -9.794], [-0.018, 1.818, -7.933], [-1.554, 4.542, -7.933], [-4.718, -0.917, -7.921], [-6.292, 1.816, -7.874], [-3.143, 1.816, -7.874], [-6.295, -0.011, -7.321], [-3.141, -0.011, -7.321], [-1.569, 2.732, -7.307], [-0.004, 0.008, -7.307], [-4.718, 2.727, -7.291], [-6.293, -0.004, -5.442], [-3.145, -0.004, -5.441], [-4.719, 2.725, -5.421], [-0.004, 0.004, -5.433], [-1.571, 2.728, -5.433], [-7.863, -0.906, -4.749], [-4.719, -0.906, -4.75], [-6.294, 1.814, -4.753], [-1.574, 4.542, -4.749], [-3.144, 1.814, -4.753], [-7.864, -0.908, -2.798], [-4.718, -0.908, -2.798], [-6.291, 1.816, -2.798], [-1.573, 4.54, -2.798], [-3.145, 1.816, -2.798], [-6.291, 0.0, -2.226], [-3.145, 0.0, -2.226], [-4.718, 2.724, -2.226], [0.0, 0.0, -2.226], [-1.573, 2.724, -2.226], [-6.291, 0.0, -0.334], [-3.145, 0.0, -0.334], [-4.718, 2.724, -0.334], [0.0, 0.0, -0.334], [-1.573, 2.724, -0.334], [-7.864, -0.908, 0.334], [-4.718, -0.908, 0.334], [-6.291, 1.816, 0.334], [-1.573, 4.54, 0.334], [-3.145, 1.816, 0.334], [-7.864, -0.908, 2.3], [-4.718, -0.908, 2.3], [-6.291, 1.816, 2.3], [-1.573, 4.54, 2.3], [-3.145, 1.816, 2.3], [-6.291, 0.0, 2.872], [-3.145, 0.0, 2.872], [-4.718, 2.724, 2.872], [0.0, 0.0, 2.872], [-1.573, 2.724, 2.872], [-6.292, 0.001, 4.768], [-3.146, 0.001, 4.771], [-4.72, 2.725, 4.765], [-0.0, 0.001, 4.768], [-1.573, 2.725, 4.765], [-7.865, -0.906, 5.431], [-4.72, -0.909, 5.43], [-6.291, 1.818, 5.431], [-1.572, 4.539, 5.43], [-3.146, 1.822, 5.427], [-3.145, 1.826, 7.389], [-6.292, 1.819, 7.395], [0.001, 1.818, 7.395], [-1.573, 4.535, 7.396], [-4.718, -0.913, 7.397], [-3.145, 0.013, 7.94], [-6.29, 0.004, 7.961], [-7.865, -2.721, 7.963], [-1.571, 2.716, 7.979], [-4.72, 2.715, 7.98], [-3.148, 0.033, 9.83], [-6.268, 0.006, 9.86], [-0.028, 0.004, 9.862], [-1.557, 2.706, 9.889], [-4.736, 2.704, 9.891], [-4.682, -0.912, 10.475], [-1.616, 4.536, 10.485], [-7.812, -0.912, 10.599], [-6.346, 1.813, 10.611], [-3.144, 1.82, 10.676], [-5.07, 3.103, 12.927], [-1.156, 3.106, 12.929], [-1.15, 0.418, 12.964], [-5.075, 0.42, 12.968], [-3.113, -0.963, 12.975], [-7.058, -0.966, 13.036], [-7.031, 1.758, 13.046], [-3.114, 1.757, 13.102], [-5.085, -0.964, 15.04], [-1.139, 4.485, 15.041], [-1.154, 1.765, 15.058], [-5.072, 1.765, 15.06], [-3.113, 3.14, 15.003], [-7.044, -2.323, 15.004], [-7.044, 0.399, 15.005], [-3.113, 0.386, 15.012], [-5.077, 3.125, 17.038], [-1.148, 0.4, 17.036], [-5.077, 0.4, 17.036], [-1.148, 3.125, 17.038], [-7.044, -0.961, 17.039], [-3.112, 1.763, 17.049], [-7.044, 1.763, 17.041], [-3.112, -0.962, 17.045], [-7.044, -2.322, 19.041], [-3.112, 0.399, 19.056], [-7.044, 0.403, 19.04], [-3.112, 3.123, 19.057], [-1.147, 1.762, 19.053], [-5.076, 1.763, 19.057], [-1.149, 4.487, 19.057], [-5.077, -0.962, 19.053], [-1.146, 0.395, 21.085], [-5.073, 0.399, 21.079], [-1.15, 3.123, 21.079], [-5.077, 3.119, 21.084], [-3.101, 1.756, 21.069], [-7.043, 1.767, 21.043], [-3.122, -0.968, 21.069], [-7.043, -0.954, 21.026]]}, "structure_relaxed_in_r2scan": {"lattice_angstrom": [[0.0, 5.448, 0.0], [-7.864, -2.724, 0.0], [-2.329, -2.639, 37.43]], "species": ["Al", "Al", "Al", "Al", "Co", "Co", "Co", "Co", "Co", "Al", "Al", "Al", "Al", "N", "N", "N", "N", "N", "Ga", "Ga", "Ga", "Ga", "Ga", "N", "N", "N", "N", "N", "Al", "Al", "Al", "Al", "Al", "N", "N", "N", "N", "N", "Ga", "Ga", "Ga", "Ga", "Ga", "N", "N", "N", "N", "N", "Al", "Al", "Al", "Al", "Al", "N", "N", "N", "N", "N", "Ga", "Ga", "Ga", "Ga", "Ga", "N", "N", "N", "N", "N", "Al", "Al", "Al", "Al", "Al", "N", "N", "N", "N", "N", "Ga", "Ga", "Ga", "Ga", "Ga", "N", "N", "N", "N", "N", "Al", "Al", "Al", "Al", "Al", "N", "N", "N", "N", "N", "Ga", "Ga", "Ga", "Ga", "Ga", "Al", "Al", "Al", "Al", "Co", "Co", "Co", "Co", "Co", "Co", "Co", "Co", "Al", "Al", "Al", "Al", "Al", "Al", "Al", "Al", "Co", "Co", "Co", "Co", "Al", "Al", "Al", "Al", "Co", "Co", "Co", "Co", "Al", "Al", "Al", "Al", "Co", "Co", "Co", "Co"], "cartesian_positions_angstrom": [[-4.718, 3.098, -14.399], [-4.718, 0.36, -14.398], [-0.828, 0.316, -14.34], [-0.744, 3.039, -14.341], [-6.691, 1.684, -14.296], [-2.745, 1.685, -14.296], [-6.71, -1.068, -14.246], [-2.725, 4.38, -14.247], [-4.718, 2.036, -12.395], [-6.302, 0.256, -12.348], [-3.134, 0.256, -12.348], [-6.972, 2.94, -12.318], [-2.464, 2.94, -12.319], [-1.632, 2.758, -10.595], [-7.804, -2.69, -10.594], [-4.718, 2.697, -10.483], [-6.322, -0.001, -10.482], [-3.114, -0.001, -10.482], [-0.058, 1.834, -9.897], [-1.515, 4.558, -9.897], [-4.718, -0.934, -9.878], [-6.272, 1.822, -9.802], [-3.164, 1.822, -9.802], [-0.018, 1.819, -7.924], [-1.555, 4.543, -7.924], [-4.718, -0.909, -7.905], [-6.297, 1.817, -7.861], [-3.14, 1.817, -7.862], [-6.297, -0.008, -7.323], [-3.14, -0.008, -7.323], [-1.568, 2.734, -7.311], [-0.005, 0.01, -7.311], [-4.718, 2.729, -7.302], [-6.293, -0.004, -5.431], [-3.144, -0.004, -5.431], [-4.718, 2.725, -5.418], [-0.003, 0.006, -5.424], [-1.57, 2.73, -5.424], [-7.863, -0.905, -4.751], [-4.718, -0.907, -4.754], [-6.293, 1.815, -4.757], [-1.573, 4.543, -4.751], [-3.143, 1.815, -4.757], [-7.864, -0.908, -2.798], [-4.718, -0.908, -2.798], [-6.291, 1.816, -2.798], [-1.573, 4.54, -2.798], [-3.145, 1.816, -2.798], [-6.291, 0.0, -2.226], [-3.145, 0.0, -2.226], [-4.718, 2.724, -2.226], [0.0, 0.0, -2.226], [-1.573, 2.724, -2.226], [-6.291, 0.0, -0.334], [-3.145, 0.0, -0.334], [-4.718, 2.724, -0.334], [0.0, 0.0, -0.334], [-1.573, 2.724, -0.334], [-7.864, -0.908, 0.334], [-4.718, -0.908, 0.334], [-6.291, 1.816, 0.334], [-1.573, 4.54, 0.334], [-3.145, 1.816, 0.334], [-7.864, -0.908, 2.3], [-4.718, -0.908, 2.3], [-6.291, 1.816, 2.3], [-1.573, 4.54, 2.3], [-3.145, 1.816, 2.3], [-6.291, 0.0, 2.872], [-3.145, 0.0, 2.872], [-4.718, 2.724, 2.872], [0.0, 0.0, 2.872], [-1.573, 2.724, 2.872], [-6.291, -0.003, 4.759], [-3.145, -0.003, 4.76], [-4.719, 2.72, 4.756], [0.001, -0.003, 4.758], [-1.571, 2.72, 4.756], [-7.864, -0.911, 5.437], [-4.719, -0.915, 5.433], [-6.29, 1.813, 5.437], [-1.57, 4.533, 5.434], [-3.145, 1.817, 5.433], [-3.144, 1.818, 7.384], [-6.291, 1.81, 7.39], [0.002, 1.809, 7.39], [-1.571, 4.527, 7.385], [-4.718, -0.921, 7.385], [-3.144, 0.001, 7.944], [-6.287, -0.006, 7.972], [-7.866, -2.731, 7.975], [-1.569, 2.71, 7.993], [-4.719, 2.71, 7.993], [-3.144, 0.02, 9.813], [-6.261, -0.004, 9.856], [-0.027, -0.007, 9.859], [-1.555, 2.7, 9.886], [-4.729, 2.699, 9.886], [-4.672, -0.918, 10.502], [-1.619, 4.53, 10.511], [-7.812, -0.918, 10.611], [-6.336, 1.806, 10.617], [-3.141, 1.802, 10.676], [-5.07, 3.104, 12.932], [-1.16, 3.106, 12.936], [-1.154, 0.436, 12.967], [-5.074, 0.438, 12.97], [-3.113, -0.95, 12.942], [-7.047, -0.956, 13.0], [-7.046, 1.768, 13.009], [-3.115, 1.764, 13.083], [-5.084, -0.954, 15.024], [-1.144, 4.495, 15.026], [-1.152, 1.775, 15.054], [-5.078, 1.774, 15.056], [-3.115, 3.146, 14.978], [-7.046, -2.313, 14.975], [-7.046, 0.408, 14.974], [-3.115, 0.396, 14.988], [-5.08, 3.135, 17.027], [-1.149, 0.408, 17.026], [-5.08, 0.407, 17.026], [-1.149, 3.134, 17.027], [-7.047, -0.953, 17.032], [-3.116, 1.771, 17.044], [-7.046, 1.772, 17.034], [-3.113, -0.954, 17.036], [-7.046, -2.314, 19.035], [-3.115, 0.407, 19.049], [-7.047, 0.409, 19.036], [-3.115, 3.131, 19.049], [-1.151, 1.769, 19.06], [-5.08, 1.77, 19.066], [-1.15, 4.494, 19.064], [-5.079, -0.954, 19.058], [-1.151, 0.403, 21.086], [-5.077, 0.406, 21.082], [-1.154, 3.13, 21.083], [-5.079, 3.128, 21.086], [-3.11, 1.764, 21.082], [-7.047, 1.776, 21.065], [-3.12, -0.961, 21.082], [-7.047, -0.95, 21.045]]}}, {"contact_face": "(100)", "contact_strains_percent": [1.1, -5.6], "area_angstrom2": 68.5, "formula": "Al76Co36Ga31N71", "electron_barrier_eV": 1.29, "hole_barrier_eV": 2.9, "interface_energy_J_per_m2": 1.95, "rough_electron_barrier_at_the_opposite_face_eV": 1.44, "k_mesh": [4, 4, 1], "largest_force_eV_per_angstrom": 0.071, "relaxation_settled": true, "thickest_mixed_layer_angstrom": 0.0, "contact_atoms": 80, "contact_atoms_over_3.6_angstrom_from_the_semiconductors": 54, "structure_from_the_learned_potential": {"lattice_angstrom": [[-6.291, 0.0, 0.0], [3.145, -10.896, 0.0], [3.459, -3.695, 34.675]], "species": ["Al", "Al", "Al", "Al", "Al", "Al", "Al", "Al", "Al", "Co", "Co", "Co", "Co", "Co", "Co", "Co", "Co", "Co", "Al", "Al", "Al", "Al", "Al", "Al", "Al", "Al", "N", "N", "N", "N", "N", "N", "N", "N", "Al", "Ga", "Ga", "Ga", "Ga", "Ga", "Ga", "Ga", "N", "N", "N", "N", "N", "N", "N", "N", "Al", "Al", "Al", "Al", "Al", "Al", "Al", "Al", "N", "N", "N", "N", "N", "N", "N", "N", "Ga", "Ga", "Ga", "Ga", "Ga", "Ga", "Ga", "Ga", "N", "N", "N", "N", "N", "N", "N", "N", "Al", "Al", "Al", "Al", "Al", "Al", "Al", "Al", "N", "N", "N", "N", "N", "N", "N", "N", "Ga", "Ga", "Ga", "Ga", "Ga", "Ga", "Ga", "Ga", "N", "N", "N", "N", "N", "N", "N", "N", "Al", "Al", "Al", "Al", "Al", "Al", "Al", "Al", "N", "N", "N", "N", "N", "N", "N", "N", "Ga", "Ga", "Ga", "Ga", "Ga", "Ga", "Ga", "Ga", "Al", "Al", "N", "N", "N", "N", "N", "N", "N", "N", "Al", "Al", "Al", "Al", "Al", "Al", "N", "N", "Al", "N", "N", "Al", "N", "N", "Al", "Al", "Al", "N", "Al", "Al", "Al", "Co", "Co", "Co", "Co", "Co", "Co", "Co", "Co", "Co", "Al", "Al", "Al", "Al", "Al", "Al", "Al", "Al", "Al", "Co", "Co", "Co", "Co", "Co", "Co", "Co", "Co", "Co", "Al", "Al", "Al", "Al", "Al", "Al", "Al", "Al", "Al", "Co", "Co", "Co", "Co", "Co", "Co", "Co", "Co", "Co"], "cartesian_positions_angstrom": [[-0.112, -10.776, -15.402], [-1.515, -8.326, -15.403], [-1.869, -2.299, -15.348], [-2.907, -5.909, -15.347], [0.934, -7.12, -15.333], [-5.706, -1.087, -15.331], [-0.463, -4.708, -15.314], [-4.312, -3.499, -15.31], [2.333, -9.55, -15.301], [-1.968, -10.14, -13.99], [0.348, -8.961, -13.988], [-1.37, -0.499, -13.954], [-3.397, -7.711, -13.95], [-1.001, -6.553, -13.89], [-3.769, -1.652, -13.887], [-2.385, -4.103, -13.858], [0.047, -2.887, -13.851], [1.47, -5.322, -13.849], [-1.611, -8.357, -12.45], [0.001, -10.741, -12.446], [-2.998, -5.824, -12.41], [-1.784, -2.385, -12.407], [-4.456, -3.258, -12.382], [-0.335, -4.957, -12.38], [-6.007, -0.525, -12.356], [1.224, -7.679, -12.354], [0.026, -10.872, -10.539], [-1.632, -8.222, -10.537], [-6.234, -0.024, -10.526], [1.543, -8.127, -10.523], [-3.13, -5.493, -10.524], [-4.665, -2.795, -10.52], [-0.059, -5.385, -10.519], [-1.583, -2.673, -10.517], [-3.185, -9.095, -9.927], [-0.023, -9.069, -9.845], [-4.652, -0.946, -9.845], [-1.572, -6.396, -9.837], [1.543, -6.302, -9.833], [-1.551, -0.87, -9.831], [-0.003, -3.58, -9.818], [-3.092, -3.672, -9.82], [-3.163, -9.085, -8.004], [-4.7, -0.92, -7.904], [-0.01, -9.082, -7.904], [1.563, -6.342, -7.896], [-1.574, -6.368, -7.896], [-1.568, -0.901, -7.892], [-3.129, -3.643, -7.883], [0.001, -3.62, -7.882], [1.571, -8.175, -7.338], [-3.136, -10.886, -7.336], [-1.594, -8.187, -7.331], [-0.009, -5.445, -7.302], [0.005, -10.893, -7.305], [-4.707, -2.729, -7.3], [-3.144, -5.456, -7.3], [-1.568, -2.715, -7.294], [-1.583, -8.177, -5.444], [-3.147, -5.45, -5.424], [-4.716, -2.724, -5.424], [1.573, -8.174, -5.449], [-0.005, -5.448, -5.424], [-1.572, -2.719, -5.42], [-3.145, 0.002, -5.428], [0.004, 0.006, -5.448], [-3.15, -9.08, -4.757], [1.57, -6.36, -4.757], [0.001, -3.631, -4.751], [-0.003, -9.076, -4.762], [-1.576, -6.362, -4.755], [-3.144, -3.632, -4.75], [-4.718, -0.904, -4.756], [-1.568, -0.901, -4.756], [-3.145, -9.08, -2.798], [1.573, -6.356, -2.798], [0.0, -3.632, -2.798], [0.0, -9.08, -2.798], [-1.573, -6.356, -2.798], [-3.145, -3.632, -2.798], [-4.718, -0.908, -2.798], [-1.573, -0.908, -2.798], [-1.573, -8.172, -2.226], [-3.145, -5.448, -2.226], [-4.718, -2.724, -2.226], [1.573, -8.172, -2.226], [0.0, -5.448, -2.226], [-1.573, -2.724, -2.226], [-3.145, 0.0, -2.226], [0.0, 0.0, -2.226], [-1.573, -8.172, -0.334], [-3.145, -5.448, -0.334], [-4.718, -2.724, -0.334], [1.573, -8.172, -0.334], [0.0, -5.448, -0.334], [-1.573, -2.724, -0.334], [-3.145, 0.0, -0.334], [0.0, 0.0, -0.334], [-3.145, -9.08, 0.334], [1.573, -6.356, 0.334], [0.0, -3.632, 0.334], [0.0, -9.08, 0.334], [-1.573, -6.356, 0.334], [-3.145, -3.632, 0.334], [-4.718, -0.908, 0.334], [-1.573, -0.908, 0.334], [-3.145, -9.08, 2.3], [1.573, -6.356, 2.3], [0.0, -3.632, 2.3], [0.0, -9.08, 2.3], [-1.573, -6.356, 2.3], [-3.145, -3.632, 2.3], [-4.718, -0.908, 2.3], [-1.573, -0.908, 2.3], [-1.573, -8.172, 2.872], [-3.145, -5.448, 2.872], [-4.718, -2.724, 2.872], [1.573, -8.172, 2.872], [0.0, -5.448, 2.872], [-1.573, -2.724, 2.872], [-3.145, 0.0, 2.872], [0.0, 0.0, 2.872], [-1.572, -8.178, 4.784], [-3.146, -5.449, 4.781], [-4.717, -2.719, 4.787], [1.565, -8.169, 4.781], [0.004, -5.446, 4.77], [-1.576, -2.726, 4.776], [-3.145, -0.003, 4.784], [-0.005, 0.007, 4.783], [-3.156, -9.072, 5.414], [1.569, -6.353, 5.418], [-0.003, -3.632, 5.408], [0.003, -9.086, 5.421], [-1.565, -6.353, 5.395], [-3.143, -3.633, 5.421], [-4.724, -0.899, 5.419], [-1.571, -0.914, 5.416], [-1.569, -8.175, 7.903], [-4.733, -2.722, 7.915], [-1.564, -0.923, 7.406], [1.564, -6.348, 7.403], [-0.005, -3.637, 7.386], [-3.169, -9.05, 7.421], [-1.549, -6.356, 7.384], [-3.139, -3.643, 7.425], [0.006, -9.1, 7.433], [-4.734, -0.885, 7.422], [-1.558, -2.737, 7.959], [0.003, -5.433, 7.954], [-3.131, -5.482, 7.934], [-3.13, -0.03, 7.952], [3.118, -10.859, 7.954], [1.546, -8.14, 7.99], [-0.003, -5.453, 9.885], [-1.53, -2.778, 9.897], [-3.138, -3.682, 10.326], [-3.066, -5.531, 9.838], [-3.073, -0.123, 9.869], [-4.744, -0.856, 10.33], [3.126, -10.786, 9.874], [1.558, -8.105, 9.911], [-1.464, -6.613, 10.296], [0.186, -9.281, 10.542], [-3.046, -8.882, 10.41], [-4.717, -2.708, 9.805], [0.079, -3.623, 10.512], [1.607, -6.242, 10.479], [-1.459, -0.988, 10.485], [-1.404, -8.905, 12.134], [-2.825, -6.523, 12.17], [1.152, -7.833, 12.146], [-0.253, -5.41, 12.114], [-3.139, -0.47, 12.119], [2.545, -10.298, 12.154], [-1.69, -2.928, 12.115], [-4.242, -4.186, 12.33], [-5.574, -1.814, 12.291], [-3.284, -8.399, 13.53], [1.587, -6.007, 13.589], [-1.88, -10.802, 13.522], [-1.21, -1.143, 13.547], [-2.24, -4.756, 13.509], [-0.846, -7.184, 13.521], [0.552, -9.608, 13.518], [0.165, -3.593, 13.596], [-3.628, -2.338, 13.524], [-5.564, -1.738, 15.018], [-3.122, -0.525, 14.971], [2.476, -10.216, 14.978], [-4.166, -4.165, 15.041], [-1.732, -2.958, 14.983], [-2.766, -6.584, 14.999], [-0.334, -5.395, 14.991], [-1.371, -8.998, 15.001], [1.076, -7.812, 14.984], [-1.198, -1.135, 16.422], [-1.897, -10.813, 16.427], [0.548, -9.615, 16.429], [0.199, -3.563, 16.434], [-3.648, -2.343, 16.432], [1.599, -5.988, 16.439], [-2.251, -4.778, 16.434], [-3.294, -8.399, 16.428], [-0.85, -7.203, 16.438], [-5.56, -1.734, 17.848], [-3.123, -0.532, 17.85], [2.476, -10.204, 17.848], [-4.162, -4.167, 17.863], [-1.728, -2.962, 17.842], [-2.768, -6.596, 17.871], [-0.331, -5.394, 17.852], [-1.374, -9.005, 17.874], [1.075, -7.802, 17.865]]}, "structure_relaxed_in_r2scan": {"lattice_angstrom": [[-6.291, 0.0, 0.0], [3.145, -10.896, 0.0], [3.592, -3.939, 34.708]], "species": ["Al", "Al", "Al", "Al", "Al", "Al", "Al", "Al", "Al", "Co", "Co", "Co", "Co", "Co", "Co", "Co", "Co", "Co", "Al", "Al", "Al", "Al", "Al", "Al", "Al", "Al", "N", "N", "N", "N", "N", "N", "N", "N", "Al", "Ga", "Ga", "Ga", "Ga", "Ga", "Ga", "Ga", "N", "N", "N", "N", "N", "N", "N", "N", "Al", "Al", "Al", "Al", "Al", "Al", "Al", "Al", "N", "N", "N", "N", "N", "N", "N", "N", "Ga", "Ga", "Ga", "Ga", "Ga", "Ga", "Ga", "Ga", "N", "N", "N", "N", "N", "N", "N", "N", "Al", "Al", "Al", "Al", "Al", "Al", "Al", "Al", "N", "N", "N", "N", "N", "N", "N", "N", "Ga", "Ga", "Ga", "Ga", "Ga", "Ga", "Ga", "Ga", "N", "N", "N", "N", "N", "N", "N", "N", "Al", "Al", "Al", "Al", "Al", "Al", "Al", "Al", "N", "N", "N", "N", "N", "N", "N", "N", "Ga", "Ga", "Ga", "Ga", "Ga", "Ga", "Ga", "Ga", "Al", "Al", "N", "N", "N", "N", "N", "N", "N", "N", "Al", "Al", "Al", "Al", "Al", "Al", "N", "N", "Al", "N", "N", "Al", "N", "N", "Al", "Al", "Al", "N", "Al", "Al", "Al", "Co", "Co", "Co", "Co", "Co", "Co", "Co", "Co", "Co", "Al", "Al", "Al", "Al", "Al", "Al", "Al", "Al", "Al", "Co", "Co", "Co", "Co", "Co", "Co", "Co", "Co", "Co", "Al", "Al", "Al", "Al", "Al", "Al", "Al", "Al", "Al", "Co", "Co", "Co", "Co", "Co", "Co", "Co", "Co", "Co"], "cartesian_positions_angstrom": [[-0.111, -10.78, -15.366], [-1.509, -8.334, -15.369], [-1.866, -2.301, -15.31], [-2.903, -5.915, -15.311], [0.946, -7.136, -15.292], [-5.711, -1.08, -15.289], [-0.454, -4.715, -15.275], [-4.313, -3.499, -15.273], [2.336, -9.557, -15.269], [-1.968, -10.136, -13.957], [0.349, -8.973, -13.957], [-1.383, -0.5, -13.915], [-3.379, -7.718, -13.917], [-0.994, -6.558, -13.867], [-3.773, -1.654, -13.861], [-2.383, -4.106, -13.834], [0.048, -2.889, -13.819], [1.476, -5.331, -13.821], [-1.589, -8.353, -12.442], [-0.006, -10.752, -12.436], [-2.994, -5.818, -12.401], [-1.774, -2.394, -12.396], [-4.456, -3.25, -12.372], [-0.32, -4.968, -12.375], [-6.009, -0.522, -12.351], [1.237, -7.689, -12.353], [0.028, -10.873, -10.517], [-1.623, -8.224, -10.516], [-6.23, -0.027, -10.503], [1.548, -8.129, -10.504], [-3.124, -5.497, -10.499], [-4.66, -2.799, -10.494], [-0.057, -5.387, -10.495], [-1.583, -2.673, -10.492], [-3.179, -9.097, -9.937], [-0.019, -9.071, -9.847], [-4.647, -0.948, -9.845], [-1.568, -6.402, -9.838], [1.547, -6.303, -9.836], [-1.55, -0.871, -9.832], [-0.001, -3.582, -9.82], [-3.086, -3.677, -9.818], [-3.162, -9.088, -7.989], [-4.698, -0.923, -7.886], [-0.009, -9.084, -7.886], [1.563, -6.344, -7.88], [-1.572, -6.371, -7.878], [-1.568, -0.902, -7.874], [-3.127, -3.647, -7.864], [0.001, -3.621, -7.865], [1.572, -8.176, -7.344], [-3.135, -10.888, -7.342], [-1.593, -8.189, -7.336], [-0.008, -5.446, -7.306], [0.007, -10.895, -7.308], [-4.705, -2.732, -7.304], [-3.142, -5.459, -7.304], [-1.567, -2.716, -7.298], [-1.581, -8.179, -5.434], [-3.146, -5.452, -5.413], [-4.714, -2.725, -5.413], [1.575, -8.174, -5.439], [-0.003, -5.449, -5.414], [-1.57, -2.72, -5.408], [-3.143, 0.001, -5.417], [0.007, 0.005, -5.438], [-3.148, -9.081, -4.762], [1.571, -6.361, -4.762], [0.002, -3.632, -4.756], [-0.001, -9.077, -4.768], [-1.574, -6.364, -4.761], [-3.142, -3.634, -4.756], [-4.717, -0.906, -4.761], [-1.566, -0.902, -4.762], [-3.145, -9.08, -2.798], [1.573, -6.356, -2.798], [0.0, -3.632, -2.798], [0.0, -9.08, -2.798], [-1.573, -6.356, -2.798], [-3.145, -3.632, -2.798], [-4.718, -0.908, -2.798], [-1.573, -0.908, -2.798], [-1.573, -8.172, -2.226], [-3.145, -5.448, -2.226], [-4.718, -2.724, -2.226], [1.573, -8.172, -2.226], [0.0, -5.448, -2.226], [-1.573, -2.724, -2.226], [-3.145, 0.0, -2.226], [0.0, 0.0, -2.226], [-1.573, -8.172, -0.334], [-3.145, -5.448, -0.334], [-4.718, -2.724, -0.334], [1.573, -8.172, -0.334], [0.0, -5.448, -0.334], [-1.573, -2.724, -0.334], [-3.145, 0.0, -0.334], [0.0, 0.0, -0.334], [-3.145, -9.08, 0.334], [1.573, -6.356, 0.334], [0.0, -3.632, 0.334], [0.0, -9.08, 0.334], [-1.573, -6.356, 0.334], [-3.145, -3.632, 0.334], [-4.718, -0.908, 0.334], [-1.573, -0.908, 0.334], [-3.145, -9.08, 2.3], [1.573, -6.356, 2.3], [0.0, -3.632, 2.3], [0.0, -9.08, 2.3], [-1.573, -6.356, 2.3], [-3.145, -3.632, 2.3], [-4.718, -0.908, 2.3], [-1.573, -0.908, 2.3], [-1.573, -8.172, 2.872], [-3.145, -5.448, 2.872], [-4.718, -2.724, 2.872], [1.573, -8.172, 2.872], [0.0, -5.448, 2.872], [-1.573, -2.724, 2.872], [-3.145, 0.0, 2.872], [0.0, 0.0, 2.872], [-1.58, -8.159, 4.768], [-3.164, -5.422, 4.772], [-4.74, -2.695, 4.766], [1.552, -8.159, 4.761], [-0.01, -5.424, 4.755], [-1.575, -2.706, 4.766], [-3.149, 0.016, 4.78], [-0.011, 0.024, 4.766], [-3.165, -9.052, 5.431], [1.547, -6.348, 5.417], [-0.009, -3.618, 5.44], [-0.012, -9.062, 5.457], [-1.578, -6.336, 5.408], [-3.163, -3.587, 5.415], [-4.734, -0.877, 5.435], [-1.571, -0.893, 5.438], [-1.622, -8.111, 8.006], [-4.77, -2.639, 7.986], [-1.562, -0.895, 7.409], [1.528, -6.339, 7.368], [-0.014, -3.615, 7.415], [-3.192, -9.023, 7.383], [-1.592, -6.301, 7.356], [-3.188, -3.54, 7.371], [-0.023, -9.054, 7.445], [-4.752, -0.839, 7.402], [-1.585, -2.718, 7.989], [-0.018, -5.437, 7.993], [-3.196, -5.384, 7.849], [-3.142, 0.001, 7.966], [3.116, -10.808, 7.993], [1.546, -8.123, 8.039], [-0.024, -5.494, 9.914], [-1.549, -2.784, 9.91], [-3.25, -3.55, 10.393], [-3.218, -5.3, 9.667], [-3.046, -0.116, 9.849], [-4.751, -0.632, 10.5], [3.115, -10.71, 9.895], [1.574, -8.113, 9.956], [-1.74, -6.287, 10.322], [0.149, -9.271, 10.535], [-2.905, -8.755, 10.532], [-4.808, -2.553, 9.898], [0.075, -3.687, 10.525], [1.698, -6.254, 10.552], [-1.438, -0.99, 10.46], [-1.276, -9.261, 12.288], [-2.673, -6.926, 12.297], [1.307, -8.06, 12.171], [-0.155, -5.63, 12.116], [-3.002, -0.687, 12.195], [2.706, -10.502, 12.14], [-1.606, -3.122, 12.117], [-4.095, -4.46, 12.346], [-5.344, -2.096, 12.192], [-3.147, -8.685, 13.654], [1.734, -6.264, 13.635], [-1.753, -11.091, 13.596], [-1.043, -1.378, 13.534], [-2.109, -5.033, 13.514], [-0.707, -7.443, 13.562], [0.696, -9.839, 13.569], [0.302, -3.829, 13.586], [-3.483, -2.597, 13.572], [-5.43, -2.0, 15.029], [-2.973, -0.781, 15.03], [2.603, -10.485, 15.042], [-4.034, -4.415, 15.081], [-1.589, -3.208, 15.008], [-2.633, -6.833, 15.093], [-0.199, -5.636, 15.029], [-1.229, -9.262, 15.09], [1.206, -8.058, 15.054], [-1.062, -1.397, 16.472], [-1.758, -11.073, 16.485], [0.682, -9.868, 16.494], [0.335, -3.816, 16.475], [-3.51, -2.597, 16.478], [1.735, -6.231, 16.497], [-2.117, -5.02, 16.483], [-3.153, -8.651, 16.501], [-0.721, -7.446, 16.499], [-5.427, -1.988, 17.906], [-2.986, -0.788, 17.918], [2.61, -10.46, 17.921], [-4.032, -4.412, 17.932], [-1.592, -3.211, 17.905], [-2.636, -6.836, 17.957], [-0.197, -5.637, 17.921], [-1.237, -9.259, 17.955], [1.208, -8.048, 17.937]]}}, {"contact_face": "(210)", "contact_strains_percent": [-0.4, -3.5], "area_angstrom2": 34.3, "formula": "Al36Co18Ga20N36", "electron_barrier_eV": 1.68, "hole_barrier_eV": 2.5, "interface_energy_J_per_m2": 2.6, "rough_electron_barrier_at_the_opposite_face_eV": 1.8, "k_mesh": [6, 4, 1], "largest_force_eV_per_angstrom": 0.021, "relaxation_settled": true, "thickest_mixed_layer_angstrom": 0.0, "contact_atoms": 38, "contact_atoms_over_3.6_angstrom_from_the_semiconductors": 23, "structure_from_the_learned_potential": {"lattice_angstrom": [[0.0, 5.448, 0.0], [-6.291, 0.0, 0.0], [1.958, -2.555, 35.993]], "species": ["Co", "Co", "Al", "Al", "Co", "Co", "Al", "Co", "Co", "Al", "Al", "Al", "N", "N", "N", "N", "Ga", "Ga", "Ga", "Ga", "N", "N", "N", "N", "Al", "Al", "Al", "Al", "N", "N", "N", "N", "Ga", "Ga", "Ga", "Ga", "N", "N", "N", "N", "Al", "Al", "Al", "Al", "N", "N", "N", "N", "Ga", "Ga", "Ga", "Ga", "N", "N", "N", "N", "Al", "Al", "Al", "Al", "N", "N", "N", "N", "Ga", "Ga", "Ga", "Ga", "Al", "N", "N", "N", "N", "Al", "Al", "Al", "Al", "N", "N", "N", "Ga", "N", "Ga", "Ga", "Al", "Ga", "Co", "Co", "Al", "Al", "Co", "Co", "Al", "Al", "Co", "Co", "Al", "Al", "Co", "Co", "Al", "Al", "Co", "Co", "Al", "Al", "Co", "Co", "Al", "Al"], "cartesian_positions_angstrom": [[-2.085, 1.487, -15.253], [-2.085, 4.155, -15.254], [-4.017, 0.091, -14.669], [-3.946, 2.827, -14.594], [-5.918, 4.139, -13.936], [-5.916, 1.5, -13.936], [-1.441, 0.092, -13.412], [-3.342, 1.321, -12.825], [-3.332, 4.349, -12.768], [-1.438, 2.796, -12.661], [-4.99, 2.833, -12.161], [-5.384, 0.113, -12.129], [-3.216, 5.419, -10.74], [-1.524, 2.722, -10.645], [-6.224, 0.026, -10.463], [-4.777, 2.743, -10.327], [-1.576, 4.55, -9.996], [-3.122, 1.812, -9.963], [-0.059, 1.818, -9.761], [-4.681, 4.552, -9.718], [-1.581, 4.542, -7.979], [-3.132, 1.801, -7.963], [-0.02, 1.813, -7.844], [-4.702, 4.55, -7.825], [-4.706, 2.705, -7.318], [-1.592, 2.737, -7.327], [-3.119, 0.011, -7.31], [-0.02, 5.44, -7.303], [-3.136, 5.454, -5.429], [-4.713, 2.716, -5.433], [-0.009, -0.007, -5.424], [-1.583, 2.734, -5.439], [-4.716, 4.539, -4.763], [-6.296, 1.818, -4.764], [-1.575, 4.54, -4.746], [-3.144, 1.818, -4.75], [-4.718, 4.54, -2.798], [-6.291, 1.816, -2.798], [-1.573, 4.54, -2.798], [-3.145, 1.816, -2.798], [-3.145, 5.448, -2.226], [-4.718, 2.724, -2.226], [0.0, 0.0, -2.226], [-1.573, 2.724, -2.226], [-3.145, 5.448, -0.334], [-4.718, 2.724, -0.334], [0.0, 0.0, -0.334], [-1.573, 2.724, -0.334], [-4.718, 4.54, 0.334], [-6.291, 1.816, 0.334], [-1.573, 4.54, 0.334], [-3.145, 1.816, 0.334], [-4.718, 4.54, 2.3], [-6.291, 1.816, 2.3], [-1.573, 4.54, 2.3], [-3.145, 1.816, 2.3], [-3.145, 5.448, 2.872], [-4.718, 2.724, 2.872], [0.0, 0.0, 2.872], [-1.573, 2.724, 2.872], [-3.15, 5.441, 4.77], [-4.726, 2.728, 4.772], [0.0, 0.006, 4.774], [-1.564, 2.725, 4.78], [-4.725, 4.542, 5.428], [-6.284, 1.811, 5.438], [-1.57, 4.549, 5.42], [-3.15, 1.815, 5.397], [-6.294, 5.426, 7.994], [-3.148, 1.815, 7.344], [-1.568, 4.553, 7.4], [-4.728, 4.54, 7.414], [-6.273, 1.801, 7.451], [-1.598, 2.723, 7.898], [-3.152, 0.022, 7.94], [-4.674, 2.727, 7.957], [0.005, 1.899, 10.238], [-1.588, 2.698, 9.757], [-3.174, 0.031, 9.816], [-4.676, 2.71, 9.868], [-4.636, 4.505, 10.581], [-6.298, 0.026, 10.052], [-1.707, 4.46, 10.508], [-3.106, 1.788, 10.725], [-0.68, 0.314, 12.516], [-0.672, 2.953, 12.565], [-2.581, 1.637, 13.103], [-2.537, 4.364, 12.99], [-4.455, 2.996, 13.572], [-4.446, 0.27, 13.6], [-6.338, 4.366, 14.403], [-6.332, 1.611, 14.434], [-1.989, 0.26, 14.986], [-1.984, 3.002, 14.982], [-3.879, 4.351, 15.61], [-3.875, 1.632, 15.618], [-5.75, 0.265, 16.299], [-5.753, 2.992, 16.291], [-1.362, 4.351, 16.916], [-1.36, 1.631, 16.922], [-3.256, 0.268, 17.524], [-3.254, 2.99, 17.534], [-5.142, 4.352, 18.195], [-5.142, 1.628, 18.197], [-0.75, 0.266, 18.827], [-0.744, 2.991, 18.85], [-2.648, 4.361, 19.444], [-2.648, 1.619, 19.444], [-4.534, 0.266, 20.115], [-4.532, 2.991, 20.114]]}, "structure_relaxed_in_r2scan": {"lattice_angstrom": [[0.0, 5.448, 0.0], [-6.291, 0.0, 0.0], [1.952, -2.592, 36.051]], "species": ["Co", "Co", "Al", "Al", "Co", "Co", "Al", "Co", "Co", "Al", "Al", "Al", "N", "N", "N", "N", "Ga", "Ga", "Ga", "Ga", "N", "N", "N", "N", "Al", "Al", "Al", "Al", "N", "N", "N", "N", "Ga", "Ga", "Ga", "Ga", "N", "N", "N", "N", "Al", "Al", "Al", "Al", "N", "N", "N", "N", "Ga", "Ga", "Ga", "Ga", "N", "N", "N", "N", "Al", "Al", "Al", "Al", "N", "N", "N", "N", "Ga", "Ga", "Ga", "Ga", "Al", "N", "N", "N", "N", "Al", "Al", "Al", "Al", "N", "N", "N", "Ga", "N", "Ga", "Ga", "Al", "Ga", "Co", "Co", "Al", "Al", "Co", "Co", "Al", "Al", "Co", "Co", "Al", "Al", "Co", "Co", "Al", "Al", "Co", "Co", "Al", "Al", "Co", "Co", "Al", "Al"], "cartesian_positions_angstrom": [[-2.128, 1.495, -15.307], [-2.13, 4.178, -15.307], [-4.063, 0.107, -14.716], [-3.973, 2.844, -14.616], [-5.962, 4.149, -13.969], [-5.961, 1.52, -13.97], [-1.494, 0.106, -13.472], [-3.402, 1.331, -12.864], [-3.387, 4.379, -12.798], [-1.516, 2.812, -12.656], [-5.014, 2.844, -12.178], [-5.452, 0.121, -12.165], [-3.184, 5.416, -10.654], [-1.527, 2.722, -10.626], [-6.218, 0.023, -10.457], [-4.777, 2.74, -10.338], [-1.568, 4.547, -9.983], [-3.124, 1.808, -9.971], [-0.056, 1.817, -9.767], [-4.668, 4.552, -9.732], [-1.571, 4.538, -7.954], [-3.131, 1.806, -7.948], [-0.016, 1.81, -7.838], [-4.7, 4.546, -7.819], [-4.704, 2.706, -7.322], [-1.588, 2.734, -7.326], [-3.116, 0.011, -7.318], [-0.013, 5.437, -7.305], [-3.133, 5.453, -5.423], [-4.711, 2.716, -5.425], [-0.003, -0.006, -5.415], [-1.578, 2.732, -5.428], [-4.712, 4.538, -4.768], [-6.293, 1.817, -4.767], [-1.572, 4.54, -4.752], [-3.142, 1.817, -4.755], [-4.718, 4.54, -2.798], [-6.291, 1.816, -2.798], [-1.573, 4.54, -2.798], [-3.145, 1.816, -2.798], [-3.145, 5.448, -2.226], [-4.718, 2.724, -2.226], [0.0, 0.0, -2.226], [-1.573, 2.724, -2.226], [-3.145, 5.448, -0.334], [-4.718, 2.724, -0.334], [0.0, 0.0, -0.334], [-1.573, 2.724, -0.334], [-4.718, 4.54, 0.334], [-6.291, 1.816, 0.334], [-1.573, 4.54, 0.334], [-3.145, 1.816, 0.334], [-4.718, 4.54, 2.3], [-6.291, 1.816, 2.3], [-1.573, 4.54, 2.3], [-3.145, 1.816, 2.3], [-3.145, 5.448, 2.872], [-4.718, 2.724, 2.872], [0.0, 0.0, 2.872], [-1.573, 2.724, 2.872], [-3.145, 5.444, 4.764], [-4.721, 2.731, 4.764], [0.005, 0.008, 4.764], [-1.559, 2.729, 4.773], [-4.722, 4.544, 5.436], [-6.278, 1.812, 5.445], [-1.564, 4.553, 5.43], [-3.145, 1.82, 5.404], [-6.282, 5.436, 8.027], [-3.143, 1.823, 7.342], [-1.56, 4.562, 7.395], [-4.724, 4.547, 7.402], [-6.267, 1.807, 7.429], [-1.586, 2.73, 7.911], [-3.15, 0.026, 7.951], [-4.672, 2.737, 7.978], [0.015, 1.916, 10.297], [-1.577, 2.708, 9.756], [-3.172, 0.037, 9.811], [-4.67, 2.723, 9.869], [-4.609, 4.51, 10.667], [-6.282, 0.038, 10.045], [-1.7, 4.476, 10.518], [-3.097, 1.794, 10.715], [-0.727, 0.299, 12.561], [-0.672, 2.928, 12.554], [-2.603, 1.618, 13.086], [-2.568, 4.336, 12.959], [-4.468, 2.973, 13.588], [-4.451, 0.239, 13.61], [-6.35, 4.343, 14.393], [-6.333, 1.585, 14.433], [-2.013, 0.24, 14.979], [-2.003, 2.973, 14.974], [-3.906, 4.327, 15.608], [-3.903, 1.608, 15.632], [-5.786, 0.241, 16.302], [-5.788, 2.97, 16.295], [-1.405, 4.329, 16.921], [-1.401, 1.608, 16.93], [-3.294, 0.245, 17.534], [-3.291, 2.968, 17.544], [-5.179, 4.329, 18.207], [-5.18, 1.608, 18.209], [-0.789, 0.245, 18.838], [-0.787, 2.968, 18.856], [-2.691, 4.342, 19.462], [-2.691, 1.596, 19.462], [-4.579, 0.245, 20.136], [-4.576, 2.968, 20.136]]}}], "run_times": ["structure search with the learned potential PET-MAD, 6 runs (110 to 214 atoms): 735 to 1,075 s each on 16 vCPUs (AMD EPYC).", "r²SCAN relaxation in our DFT code, 4 runs (110 to 214 atoms): 123 to 787 s each on 16 vCPUs (AMD EPYC).", "r²SCAN single point in our DFT code (191 atoms): 737 s on 16 vCPUs (AMD EPYC).", "r²SCAN single point in our DFT code, 3 runs (110 to 214 atoms): 147 to 222 s each on 16 vCPUs (AMD EPYC, Intel Xeon)."]}